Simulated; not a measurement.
{"formula": "IrCu6Zn10", "space_group": "P-31m", "property": "relaxed structure and formation energy", "method": {"name": "r²SCAN", "program": "dft", "known_error": "On alloys and other crystals with few anions or none in our tests, it missed measured formation enthalpies by 0.05 eV per atom and volumes by 1.5% on average. Its competing phases and elements may have used any of our builds. Put on one zero, their energies agreed within 0.13 meV per atom in nine of ten, but about one magnetic run in fifty ended in another state."}, "notes": ["A learned potential took the relaxation's first steps, and DFT finished it. No distortion of lower symmetry was looked for, except any that an order of spins or orbitals brings, so the crystal may be unstable against one.", "The values with spin–orbit coupling rest on a further run, with no atom moved. All the others leave it out.", "The hull is built from a list of measured and predicted phases of these elements, in the same method. Most of those were relaxed by a learned potential and then loosely by DFT, which in a few left the potential's cell as it was.", "In our tests the cohesive energies of 22 transition metals missed by 0.4 eV per atom on average, and a compound carries its elements' errors in proportion.", "The states at the Fermi level are averaged over about 0.1 eV.", "A label such as Zn1 counts that element's sites, in the structure's order.", "The formation energy is relative to fcc Ir, fcc Cu and hcp Zn.", "Our list of phases has no other structure of this formula, so none was compared."], "structure": {"cell": {"a": 7.158, "c": 5.042}, "sites": [["Ir", "1a", 0, 0, 0], ["Cu", "6k", 0.362, 0, 0.1811], ["Zn", "2c", "1/3", "2/3", 0], ["Zn", "2d", "1/3", "2/3", 0.5], ["Zn", "6k", 0.2869, 0, 0.6796]], "relaxed_in": "r²SCAN", "before_relaxation": {"source": "a calculated one from the Alexandria database", "space_group": "P-31m", "cell": {"a": 7.274, "c": 5.12}, "sites": [["Ir", "1a", 0, 0, 0], ["Cu", "6k", 0.3629, 0, 0.1825], ["Zn", "2c", "1/3", "2/3", 0], ["Zn", "2d", "1/3", "2/3", 0.5], ["Zn", "6k", 0.284, 0, 0.6807]]}}, "values": {"formation_energy_eV_per_atom": -0.057, "energy_above_hull_meV_per_atom": 102, "cohesive_energy_eV_per_atom": 2.72, "band_gap_eV": 0.0, "states_at_fermi_level_per_eV_per_atom": 0.31, "unenhanced_sommerfeld_coefficient_mJ_per_K2_per_mol_of_atoms": 0.72, "density_g_per_cm3": 9.11, "volume_Å3_per_atom": 13.16, "magnetic_order": "none", "formation_energy_with_spin_orbit_eV_per_atom": -0.056, "band_gap_with_spin_orbit_eV": 0.0, "states_at_fermi_level_with_spin_orbit_per_eV_per_atom": 0.31, "dimensions_of_bonding": 3, "is_polar": false, "nearest_neighbours_Å": {"Cu–Zn": 2.47, "Zn–Zn": 2.52, "Ir–Zn": 2.61}, "neighbours": {"Ir": "6 Zn at 2.61 Å and 6 Cu at 2.75 Å", "Cu": "9 Zn at 2.47 to 2.80 Å, 1 Cu at 2.69 Å and 1 Ir at 2.75 Å", "Zn1": "6 Cu at 2.47 Å and 2 Zn at 2.52 Å", "Zn2": "8 Zn (2 at 2.52 and 6 at 2.72 Å) and 6 Cu at 2.80 Å", "Zn3": "5 Cu at 2.47 to 2.61 Å, 1 Ir at 2.61 Å and 4 Zn (2 at 2.72 and 2 at 2.74 Å)"}, "lowest_mixture_of_other_formulas": [{"formula": "Cu5Zn8", "space_group": "I-43m", "share_of_atoms": 0.564, "formation_energy_eV_per_atom": -0.126, "structure_is_from": "the Materials Project"}, {"formula": "IrCu2Zn4", "space_group": "I4/mmm", "share_of_atoms": 0.412, "formation_energy_eV_per_atom": -0.211, "structure_is_from": "our own calculations"}, {"formula": "Cu3Zn", "space_group": "Pm-3m", "share_of_atoms": 0.025, "formation_energy_eV_per_atom": -0.076, "structure_is_by_analogy": true}], "energy_above_that_mixture_meV_per_atom": 102}, "notes_on_the_results": {"notes": ["No lower state came from starting with parallel or opposed spins."]}, "run_times": {"relaxation_and_ground_state": ["The learned potential PET-MAD, first guess at the structure, which DFT may not use (17 atoms): 16 s on 4 vCPUs (Intel Xeon).", "r²SCAN single point, 4 runs (17 atoms): from 15 s (175 k-points, light settings) to 30 s (192 k-points, light settings) on 4 vCPUs (Intel Xeon), summing to 93 s.", "r²SCAN single point, 7 runs: from 11 s (17 atoms, 175 k-points, spin-polarised, light settings) to 63 s (34 atoms, 96 k-points, spin-polarised, light settings) on 16 vCPUs (Intel Xeon), summing to 3.4 min.", "r²SCAN relaxation, 2 runs (17 atoms, 4 steps): 19 s (162 k-points) and 20 s (490 k-points) on 16 vCPUs (Intel Xeon).", "r²SCAN single point with band energies (17 atoms, 288 k-points, bands at 144 k-points): 37 s on 16 vCPUs (Intel Xeon).", "r²SCAN single point with density of states (17 atoms, 96 k-points, 768-point k-mesh for the density of states): 19 s on 16 vCPUs (Intel Xeon).", "r²SCAN+SOC single point with density of states (17 atoms, 96 k-points, 768-point k-mesh for the density of states): 58 s on 16 vCPUs (Intel Xeon).", "Together these used 1.7 vCPU-hours."]}}